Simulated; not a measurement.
{"formula": "MgScInTe3", "space_group": "Cmcm", "property": "electric field gradients and quadrupole couplings", "method": {"name": "r²SCAN+rVV10", "program": "dft", "known_error": "In our tests on 74 crystals, 83 quadrupole couplings of various elements lay typically 10% from the measured ones, and within 25% four times in five, though small ones can be far off."}, "notes": ["The gradients are for atoms at rest. Vzz is the tensor's principal value of largest size. A coupling is the size of eQVzz/h, for the isotope's tabulated quadrupole moment Q (Stone, IAEA, INDC(NDS)-0833, 2021). A site's number counts its element's sites in the structure's order.", "Spin–orbit coupling is left out, which can move the gradients at and beside In and Te. In our tests it moved some heavy elements' by next to nothing, and Bi's in Bi₂Se₃ by over half.", "The remaining notes are on the crystal's structure and ground state.", "Without spin–orbit coupling, a narrow gap in r²SCAN+rVV10 of a compound of Sb, Te, Hg or Tl can be too wide as well as too narrow."], "caution": "Some of these results are doubtful; see the notes after them.", "structure": {"cell": {"a": 4.305, "b": 14.837, "c": 11.296}, "sites": [["Mg", "4c", 0, 0.4584, 0.25], ["Sc", "4a", 0, 0, 0], ["In", "4c", 0, 0.7505, 0.25], ["Te", "4c", 0, 0.0749, 0.25], ["Te", "8f", 0, 0.3652, 0.043]], "relaxed_in": "r²SCAN+rVV10", "starting_structure": "a calculated one from the Open Quantum Materials Database"}, "values": {"sites": {"Mg": {"Vzz_1e21_V_per_m2": -0.87, "asymmetry": 0.39, "isotope": "25Mg", "quadrupole_coupling_size_MHz": 4.17, "highest_NQR_line_MHz": 1.22}, "Sc": {"Vzz_1e21_V_per_m2": 2.02, "asymmetry": 0.07, "isotope": "45Sc", "quadrupole_coupling_size_MHz": 10.7, "highest_NQR_line_MHz": 2.3}, "In": {"Vzz_1e21_V_per_m2": 2.08, "asymmetry": 0.56, "Vzz_axis": "along c", "isotope": "115In", "quadrupole_coupling_size_MHz": 38.8, "highest_NQR_line_MHz": 6.31}, "Te1": {"Vzz_1e21_V_per_m2": 3.71, "asymmetry": 0.93}, "Te2": {"Vzz_1e21_V_per_m2": 4.23, "asymmetry": 0.55}}}, "ground_state": {"method": "r²SCAN+rVV10", "program": "dft", "energy_above_hull_meV_per_atom": 79, "magnetic_order": "none"}, "notes_on_the_results": {"notes": ["By Löwdin's projections, In's p orbital along the axis of Vzz holds 0.34 electrons, and the two across it 0.38 each on average. These counts move charge from anions to cations, so they compare only between sites with like neighbours, and to about 0.03 electron. In our tests an imbalance of under 0.2 electron followed the gradient poorly.", "Where the asymmetry is near 1, Vzz's sign and axis say little."]}, "run_times": {"this_property": ["r²SCAN+rVV10 single point with electric field gradients (12 atoms, 120 k-points): 29 s on 4 vCPUs (AMD EPYC).", "r²SCAN+rVV10 single point (12 atoms, 120 k-points): 36 s on 4 vCPUs (AMD EPYC).", "Together these used 4.3 vCPU-minutes."]}}